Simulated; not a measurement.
{"fragment": "HF", "formula": "HF", "covered_by": "F*, 16 in the cell, or 14.6 a nm²", "face": "Ir(211)", "about": "Part of a network of reactions for the thermal atomic layer deposition of Ir on itself. The slab was cut from the crystal at rev-vdW-DF2's lattice (a = 3.859 Å), and is 8.5 Å thick, with its lowest 50% of atoms held. It has (111) terraces three atoms wide, between (100) steps. In rev-vdW-DF2's tests of this slab with Cl, CO and an adatom, a finer k-mesh than the energies' moved an energy of adsorption by up to 0.008 eV (0.4%), a wider cell (where the site was the same) by 0.009 eV (0.5%), and more held layers by 0.02 eV (1.2%), where the percentages are of those energies' mean size.", "method": "Plane-wave PAW DFT in our DFT code. rev-vdW-DF2 made the structures and vibrations, from starts that learned potentials proposed, and r²SCAN+rVV10, optB88-vdW and RPBE are single points on those structures. optB88-vdW is close kin to rev-vdW-DF2, so their agreement shows little. RPBE has no dispersion, so it binds large fragments too weakly, to the slab and to each other. A star marks what is adsorbed. Energies are electronic, with no zero-point energy unless they say so. PET-MAD ran with D3 dispersion. The slab is Ir72, with its lowest 36 atoms held, in a cell of 1.09 nm² by 25 Å, with a dipole correction. Its k-mesh is 2×2 shifted for structures and 3×3 shifted for energies, which are extrapolated from a Gaussian smearing of 0.2 eV. Each energy had a search for lower electronic states. rev-vdW-DF2's also tested for a magnet, and the other methods have spin only where it found one. In a bond or a structure the slab's atoms are marked (s) and the layer's (l), and z is from the slab's highest atom under the layer alone. Atoms count as bonded within 1.22 times the sum of their covalent radii plus 0.1 Å, and hollows of different stacking aren't told apart. Wavenumbers are with the slab held still, so by the reduced mass the stretch of a bond to one of its atoms is too low, by up to about half where that atom is much the lighter. The layer is held still too, so the stretch of a heavy atom's bond to one of its light atoms can be several times too low. The layer's copies are spectators, and whatever the equation names is added to them. Every structure has that same count, which stay whole on the slab but are arranged anew, and its energy is taken against the layer alone, as its own search arranged it, which needn't be the lowest way. What is added can squeeze the spectators into the rest of a small cell, which can cost more than on a wide face at this coverage. Only a metal atom that is added, bare or in a complex, may bond to spectators, and not if one of its ligands is their like. Any other bond to one counts as another species, and so as another step. Whether such a layer would form, or last at a process's temperature, isn't tested here.", "the_layer_alone_in_rev-vdW-DF2": {"copies_by_their_bonds": {"F to 2 Ir": 10, "F to 1 Ir": 6}}, "known_errors": ["Against 9 binding energies of H, O and small molecules on Ru, Rh and Ir, derived from measurements, the mean absolute error was 0.33 eV (29% of the mean size) in rev-vdW-DF2, 0.49 (43%) in r²SCAN+rVV10, 0.33 (29%) in optB88-vdW and 0.29 (25%) in RPBE. In rev-vdW-DF2, all of them were too strong. RPBE's error is mostly that of NH₃ and two alkanes, which it binds too weakly or not at all. In rev-vdW-DF2, 7 differences between them of over 0.2 eV (0.61 on average) were 25% off, and 100% had the right sign. So rev-vdW-DF2 missed our pass mark (0.2 eV and 25%, with differences under 50% off and 85% right in sign). Trends between faces are barely tested. No measured case had a halogen, a precursor or a large ligand, or was on Mo or a compound.", "That check is of clean faces. Among spectators only two values were checked, water's binding among O on Ru and CO's barrier to burning among O on Rh (with 0.44 of a layer, against the measured 0.5), and the mean absolute error was 0.18 eV (20% of the mean size) in rev-vdW-DF2, 0.33 (37%) in r²SCAN+rVV10, 0.18 (21%) in optB88-vdW and 0.27 (30%) in RPBE. These are too few for a pass.", "A lower arrangement may exist. A fragment that is no step's reactant has seldom had such a start.", "Of 161 random states and tops on covered faces, a search twice as long from another seed found one lower by over 0.1 eV for 29 (18%), by 1.12 eV at most, and only a higher one for 25. It found one for 1 of the 2 that had none.", "In 14 random cases with no spin in the narrower cells, VASP's r²SCAN+rVV10 gave the saddles' heights over their two ends within 0.008 eV of this program's on average (1.0% of their mean size), and 0.04 eV at worst."], "search": "The learned potential PET-MAD relaxed 68 starts, and then 48 changes to the lowest. Some were set aside, as it bonded to a spectator (22 starts). Another learned potential relaxed the lowest again. DFT relaxed 5 of the proposed structures.", "reaction": "HF(g) → HF*", "its_energy_eV": {"covered": {"rev-vdW-DF2": -0.22, "r²SCAN+rVV10": -0.31, "optB88-vdW": -0.26, "RPBE": -0.01, "range": "0.30 eV, 150% of their mean size (0.09 eV without RPBE)", "signs": "too near zero to tell"}, "clean": {"rev-vdW-DF2": -0.28, "r²SCAN+rVV10": -0.39, "optB88-vdW": -0.29, "RPBE": -0.02}}, "rise_from_the_clean_face_eV": {"rev-vdW-DF2": 0.05, "r²SCAN+rVV10": 0.08, "optB88-vdW": 0.03, "RPBE": 0.02, "range": "0.06 eV, of values near zero (0.05 eV without RPBE)", "signs": "too near zero to tell"}, "in_rev-vdW-DF2": {"bonded": "it lies clear of the slab", "bonded_on_the_clean_face": "no bond to the slab", "bonds_to_the_slab_Å": "none, and the nearest contact is 3.62 Å", "own_bonds_Å": {"F1–H2": 0.94}, "bader_charge_e": 0.0, "bader_charges_e": {"F1": -0.71, "H2": 0.71}, "work_function_eV": {"the_layer_alone": 7.88, "with_it": 8.23}, "wavenumbers_cm-1": "54 68 122 326 446 3751", "to_the_nearest_spectators_Å": ["H2–F(l) 1.80", "H2–F(l) 2.50", "F1–F(l) 2.85"], "structure_Å": "F1 0.00 0.00 2.99; H2 0.28 0.68 2.40; F(l) 0.25 1.85 1.03; F(l) 2.22 0.01 0.97; F(l) 0.40 -2.24 1.28"}, "doubts": ["Some of these results are doubtful; see the notes after them."], "notes_on_the_results": {"doubts": ["In rev-vdW-DF2 2 of 5 starts of HF* didn't stay as they were. The lowest of those bonded to a spectator, or changed or pushed off one, 0.00 eV below the given state."]}, "run_times": ["a search for a fragment's layers with the learned potential PET-MAD (98 atoms): 3,313 s on 16 vCPUs (AMD EPYC).", "anneals by molecular dynamics, and relaxations with a learned potential, and not DFT (88 atoms): 56 s on one shared H100.", "relaxations with a learned potential, and not DFT, 2 runs (88 to 90 atoms): 1 to 2 s each on one shared H100.", "rev-vdW-DF2 relaxation of a slab in our DFT code, 9 runs (88 to 90 atoms): 73 to 350 s each on 16 vCPUs (AMD EPYC, Intel Xeon).", "rev-vdW-DF2 single point on a slab in our DFT code, with a search for lower electronic states, 3 runs (88 to 90 atoms): 56 to 667 s each on 16 vCPUs (AMD EPYC).", "a search for a fragment's poses with the learned potential PET-MAD (74 atoms): 125 s on 16 vCPUs (AMD EPYC).", "a search for a fragment's poses among spectators with the learned potential PET-MAD (90 atoms): 626 s on 16 vCPUs (Intel Xeon).", "r²SCAN+rVV10 single point on a slab in our DFT code, with a search for lower electronic states, 2 runs (88 to 90 atoms): 198 to 252 s each on 16 vCPUs (AMD EPYC).", "optB88-vdW single point on a slab in our DFT code, with a search for lower electronic states, 2 runs (88 to 90 atoms): 72 to 119 s each on 16 vCPUs (AMD EPYC, Intel Xeon).", "RPBE single point on a slab in our DFT code, with a search for lower electronic states, 2 runs (88 to 90 atoms): 63 to 125 s each on 16 vCPUs (AMD EPYC, Intel Xeon).", "rev-vdW-DF2 force constants of an adsorbate by finite differences in our DFT code (90 atoms): 426 s on 16 vCPUs (Intel Xeon)."]}